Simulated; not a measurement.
{"material": "amorphous Al₃₉Zn₃₅In₂₆ oxide", "family": "amorphous oxide semiconductors", "design": {"base": "In", "second": "Al", "second_percent": 39, "third": "Zn", "third_percent": 35, "fourth": null, "fourth_percent": 0}, "nominal_atomic_percent": {"Al": 16.77, "In": 11.18, "O": 56.99, "Zn": 15.05}, "method": "One cell of this glass, which learned potentials quenched from the melt and DFT then relaxed. One cell's values scatter about the glass's. Springs kept the hot anions from pairing. So fast a quench leaves more disorder than a real glass has, and the composition may really crystallise or unmix. VASP then calculated the cells in r²SCAN+rVV10 at one k-point, without spin. A learned potential proposes how the ions follow a strain or a field, and directions in which it slides are pinned. That can leave one cell's modulus a fifth too high. The moduli are Voigt's averages, an upper bound. Neighbours are counted within 1.32 times the cation's usual distance to its three nearest anions, and their means are over the cations. The mean bond length averages each kind of bond's median. The formation energy is from the elements' crystals and molecules, with no correction. The electrons' responses are plain r²SCAN's. The spectrum is of independent electrons on a finer mesh, with the empty bands raised by HSE06's shift. Tauc's line is fitted where α is 30,000 to 200,000 per cm, and no gap is given where it ends well below the cells' lowest transitions. The index is at 633 nm, from ε∞ in a finite field, with that spectrum's dispersion.", "check_against_measurements": {"summary": "Against measurements on dense films and bulk glasses of oxides and oxynitrides, this method's mean error, and its root-mean-square error in a change, were: density 1% low and 5% (45 cases); Young's modulus 18% low and 21% (29 cases); index 1% high and 3% (34 cases); dielectric constant κ 3% low and 37% (76 cases); Tauc gap 13% low and 23% (31 cases, and 1 with no value). Over amorphous materials of all sorts, they were 1% high and 2% for 50 bond lengths, and 1% high and 13% for 53 coordination numbers. No formation energy or thermal conductivity was compared.", "properties": {"density": {"bar": "met", "least_change_taken_as_resolved": "12%"}, "Young's modulus": {"bar": "missed, with an error in a change of 21% (23% among films), against a bar of 11% and 64% for predicting no change", "least_change_taken_as_resolved": "26%"}, "refractive index": {"bar": "missed, with an error in a change of 4.1% among films, against a bar of 3.5% and 19% for predicting no change", "least_change_taken_as_resolved": "7%"}, "dielectric constant κ": {"bar": "missed, with an error in a change of 37% (45% among films), against a bar of 15% and 90% for predicting no change", "least_change_taken_as_resolved": "57%"}, "mean bond length": {"bar": "missed, with an error in a change of 2.7% among films, against a bar of 2% and 22% for predicting no change", "least_change_taken_as_resolved": "4%"}, "mean coordination number": {"bar": "missed, with an error in a change of 13% (15% among films), against a bar of 10% and 69% for predicting no change", "least_change_taken_as_resolved": "17%"}}}, "atoms_in_the_cell": {"Al": 17, "In": 11, "O": 57, "Zn": 15}, "density_g_per_cm3": 5.231, "youngs_modulus_gpa": 120.345, "mean_coordination": 4.86, "mean_bond_length_angstrom": 1.988, "formation_energy_ev_per_atom": -2.328, "bulk_modulus_gpa": 124.059, "shear_modulus_gpa": 44.961, "failures": [], "structure_from_the_learned_potential": {"cubic_cell_side_angstrom": 10.51, "positions_angstrom": {"Al": [[10.028, 9.61, 9.893], [6.413, 9.122, 3.425], [3.965, 7.062, 8.03], [7.105, 2.911, 7.648], [4.872, 10.016, 8.841], [0.133, 8.746, 6.948], [7.822, 1.244, 10.192], [9.799, 2.252, 2.231], [6.946, 3.824, 4.624], [0.447, 6.787, 9.777], [6.958, 8.711, 0.226], [2.827, 6.825, 3.146], [4.074, 1.87, 7.333], [3.412, 5.498, 0.174], [1.16, 10.048, 2.303], [0.261, 7.814, 3.817], [0.675, 5.306, 2.01]], "In": [[9.269, 0.365, 5.065], [10.33, 3.611, 4.716], [3.405, 8.434, 0.307], [6.83, 3.258, 1.664], [6.626, 5.848, 9.822], [7.326, 8.744, 7.297], [3.075, 9.544, 4.93], [1.689, 4.328, 8.027], [4.625, 2.827, 10.08], [1.69, 1.762, 0.083], [5.93, 1.018, 4.953]], "O": [[0.22, 7.613, 5.612], [7.323, 7.785, 9.181], [1.791, 8.405, 2.939], [9.142, 2.009, 3.823], [6.87, 7.058, 1.057], [8.299, 10.047, 10.054], [5.35, 7.321, 6.948], [0.604, 1.242, 1.763], [2.872, 2.999, 6.775], [0.034, 8.27, 8.765], [3.885, 5.349, 3.623], [4.61, 6.32, 9.488], [3.642, 0.903, 8.799], [3.571, 8.767, 8.557], [3.862, 6.952, 1.65], [0.479, 2.948, 9.265], [9.199, 7.249, 3.14], [8.492, 4.654, 5.205], [0.608, 0.344, 9.222], [4.063, 0.812, 5.908], [5.619, 4.704, 5.551], [0.009, 9.194, 0.991], [10.38, 5.521, 8.686], [6.083, 10.331, 7.671], [2.23, 0.441, 3.685], [7.217, 9.47, 1.909], [5.322, 9.403, 10.419], [3.436, 2.206, 1.294], [5.146, 4.537, 0.786], [1.138, 6.148, 3.532], [2.553, 10.176, 0.987], [10.291, 6.229, 0.807], [10.216, 3.951, 2.502], [6.25, 7.435, 3.871], [7.488, 4.617, 8.091], [7.123, 4.888, 3.029], [8.305, 2.045, 8.658], [2.223, 4.874, 1.396], [7.305, 9.966, 4.758], [6.22, 1.739, 0.214], [2.188, 6.825, 10.014], [0.121, 1.768, 6.079], [7.988, 4.584, 0.32], [3.239, 7.507, 4.824], [0.537, 4.783, 6.264], [2.849, 5.989, 7.204], [8.599, 2.062, 1.026], [6.056, 2.581, 3.559], [3.027, 4.028, 9.594], [10.263, 9.651, 3.638], [2.071, 3.363, 4.229], [8.077, 7.007, 6.399], [4.877, 10.04, 3.54], [7.161, 2.442, 5.951], [5.41, 2.728, 8.066], [1.61, 9.669, 6.546], [9.229, 9.794, 6.899]], "Zn": [[9.348, 5.596, 6.945], [4.96, 6.628, 5.084], [7.995, 6.521, 4.468], [3.617, 4.222, 5.312], [5.595, 6.082, 2.355], [9.017, 9.037, 2.189], [3.108, 3.672, 2.619], [2.156, 10.135, 8.283], [6.565, 5.782, 6.888], [10.158, 1.629, 7.95], [3.782, 0.59, 2.306], [1.677, 6.318, 5.716], [9.412, 4.058, 9.704], [1.96, 1.716, 5.228], [8.463, 6.013, 1.698]]}}, "structure_relaxed_by_dft": {"cubic_cell_side_angstrom": 10.469, "positions_angstrom": {"Al": [[9.981, 9.568, 9.84], [6.394, 9.075, 3.414], [3.954, 7.038, 7.989], [7.084, 2.901, 7.609], [4.854, 9.988, 8.815], [0.122, 8.723, 6.919], [7.778, 1.223, 10.136], [9.747, 2.24, 2.216], [6.917, 3.801, 4.607], [0.439, 6.759, 9.737], [6.926, 8.671, 0.229], [2.816, 6.797, 3.121], [4.053, 1.865, 7.312], [3.41, 5.488, 0.178], [1.158, 10.013, 2.292], [0.262, 7.789, 3.798], [0.671, 5.284, 2.004]], "In": [[9.228, 0.371, 5.042], [10.293, 3.6, 4.697], [3.375, 8.412, 0.301], [6.798, 3.222, 1.659], [6.608, 5.819, 9.784], [7.298, 8.721, 7.267], [3.068, 9.514, 4.922], [1.672, 4.311, 7.999], [4.604, 2.819, 10.033], [1.691, 1.74, 0.09], [5.907, 1.004, 4.941]], "O": [[0.22, 7.596, 5.588], [7.312, 7.747, 9.147], [1.78, 8.36, 2.894], [9.058, 2.007, 3.795], [6.841, 7.026, 1.06], [8.256, 9.995, 10.0], [5.341, 7.322, 6.914], [0.6, 1.238, 1.769], [2.834, 2.969, 6.764], [0.035, 8.232, 8.717], [3.882, 5.335, 3.607], [4.601, 6.306, 9.448], [3.629, 0.914, 8.789], [3.562, 8.741, 8.507], [3.846, 6.925, 1.627], [0.484, 2.934, 9.242], [9.164, 7.225, 3.125], [8.459, 4.631, 5.192], [0.599, 0.345, 9.191], [4.046, 0.8, 5.898], [5.591, 4.674, 5.54], [0.012, 9.158, 0.975], [10.329, 5.49, 8.662], [6.063, 10.315, 7.645], [2.223, 0.43, 3.667], [7.185, 9.443, 1.898], [5.295, 9.358, 10.383], [3.433, 2.203, 1.29], [5.12, 4.521, 0.793], [1.132, 6.116, 3.528], [2.539, 10.159, 0.972], [10.248, 6.21, 0.808], [10.165, 3.935, 2.488], [6.234, 7.391, 3.86], [7.466, 4.597, 8.066], [7.107, 4.847, 3.02], [8.273, 2.041, 8.623], [2.22, 4.862, 1.393], [7.28, 9.906, 4.753], [6.18, 1.708, 0.204], [2.181, 6.801, 9.958], [0.105, 1.774, 6.04], [7.946, 4.547, 0.324], [3.221, 7.487, 4.798], [0.532, 4.77, 6.241], [2.871, 5.937, 7.153], [8.56, 2.035, 1.003], [5.993, 2.566, 3.547], [3.022, 4.028, 9.554], [10.226, 9.619, 3.617], [2.067, 3.359, 4.213], [8.054, 6.991, 6.377], [4.858, 9.983, 3.532], [7.15, 2.42, 5.917], [5.391, 2.727, 8.026], [1.594, 9.652, 6.514], [9.189, 9.785, 6.888]], "Zn": [[9.312, 5.582, 6.928], [4.932, 6.604, 5.066], [7.98, 6.495, 4.457], [3.605, 4.196, 5.31], [5.57, 6.039, 2.352], [8.983, 9.009, 2.168], [3.128, 3.658, 2.612], [2.142, 10.105, 8.255], [6.541, 5.766, 6.866], [10.12, 1.616, 7.91], [3.788, 0.591, 2.298], [1.674, 6.294, 5.683], [9.37, 4.015, 9.678], [1.956, 1.705, 5.208], [8.428, 5.97, 1.702]]}}, "run_times": ["melt and quench on the learned potential PET-MAD-S 1.6, 6 runs (100 atoms): 3,925 to 9,068 s each on 4 vCPUs (AMD EPYC, Intel Xeon).", "r²SCAN+rVV10 relaxation in VASP, 6 runs (100 atoms): 503 to 1,659 s each on 16 vCPUs (AMD EPYC, Intel Xeon).", "r²SCAN response to a field in VASP, 4 runs (100 atoms): 1,239 to 2,179 s each on 16 vCPUs (AMD EPYC, Intel Xeon).", "r²SCAN+rVV10 force constants in VASP, 4 runs (100 atoms): 1,021 to 1,356 s each on 16 vCPUs (Intel Xeon).", "r²SCAN+rVV10 elastic constants in VASP, 6 runs (100 atoms): 1,748 to 3,411 s each on 16 vCPUs (AMD EPYC, Intel Xeon).", "HSE06 levels in VASP, 4 runs (100 atoms): 156 to 264 s each on 16 vCPUs (AMD EPYC, Intel Xeon).", "r²SCAN optical spectrum in VASP, 4 runs (100 atoms): 1,050 to 2,049 s each on 16 vCPUs (AMD EPYC, Intel Xeon)."]}